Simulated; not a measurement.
{"material": "RuB₂ on Ge(110)", "family": "metallic compounds on silicon and germanium", "design": {"semiconductor": "Ge", "face": "(110)", "contact": "RuB2"}, "name": "RuB₂ on Ge(110)", "semiconductor": "Ge", "semiconductor_face": "(110)", "contact": "RuB2", "contact_structure": "relaxed from COD 1510818", "contact_space_group": "Pmmn", "spin": "none, so any magnetic order is left out", "terminating_element": null, "segregated_element": null, "method": "Periodic cells of alternating semiconductor and contact, each with two interfaces and its own orientation of the contact, which takes the strain. The learned potential PET-MAD chose each cell's endings and arrangement. Our DFT code then relaxed all but the semiconductor's middle in r²SCAN (PAW, 480 eV). A barrier joins r²SCAN's Fermi level to the bulk's HSE06 band edges through the electrostatic potential in that middle, with spin–orbit coupling in the valence edge. It and the interface energy are means of the cell's two interfaces. The interface energy is against the bulk semiconductor and the strained contact, whose strain energy is the learned potential's, at the chemical potentials given, which are in the middle of any range that is left free, and against the pure element for any added atoms. That with no reservoir has each cell at the potentials that favour it least, of those that the two crystals allow. A relaxation has settled once its forces are under 0.12 eV/Å and the next step promises under 0.03 eV, or once they are under 0.35 eV/Å and two steps have gained under 0.03 eV.", "check_against_measurements": {"summary": "This method failed its comparison with measurements on such contacts. Against published barriers of 12 compound contacts on Si and Ge, half of them sputtered nitrides and most with one reading, it was 0.30 eV off (root mean square). The difference between two contacts was 0.36 eV off, which is worse than the 0.26 eV of predicting none, and had the right sign in only 7 of 18 pairs that differ by 0.2 eV or more. Three of the nitrides, including the worst miss, had an amorphous layer at the interface, which the calculation lacks, but it fails without them too. SiGe and interface energies are unchecked. So these values are this method's, and aren't known to be a real contact's.", "properties": {}}, "known_limit": "In the comparison with measurements, six of the seven contacts on Ge whose electron barriers were calculated under 0.35 eV measure 0.49 to 0.60 eV. So a low calculated electron barrier on Ge, or a high one for holes, is probably not a real contact's.", "notes": ["every interface is clean and at 0 K; the search lets the outer 3 to 4 Å of each crystal mix, which for a reactive metal can take up most or all of the contact, as that may be only 11 Å thick", "the search is short and can miss the lowest arrangement, and the barriers have no image lowering or band bending", "the k-mesh is shifted to leave out the zone's centre, so states at a band's very edge aren't sampled; a negative barrier means that the Fermi level lies in the band, and its size is rough", "VASP supplied the band edges' small steps from the k-mesh to the true extrema, and the spin–orbit shift"], "caution": "Some of these results are doubtful; see the notes after them.", "electron_barrier_eV": 0.63, "hole_barrier_eV": 0.02, "hse06_band_gap_eV": 0.65, "interface_energy_J_per_m2": 1.2, "interface_energy_with_no_reservoir_J_per_m2": 1.55, "values_are": "means over the cells", "cells_without_a_result": 0, "barrier_standard_error_eV": 0.07, "barrier_standard_error_is": "from the 0.14 eV by which such a contact's cells usually scatter", "chemical_potentials_against_the_elements_eV": {"Ge": 0.0, "Ru": -0.47, "B": -0.23}, "cells": [{"contact_face": "(010)", "contact_strains_percent": [-0.6, -1.1], "area_angstrom2": 45.6, "formula": "B48Ge52Ru28", "electron_barrier_eV": 0.67, "hole_barrier_eV": -0.02, "interface_energy_J_per_m2": 1.07, "k_mesh": [4, 4, 1], "largest_force_eV_per_angstrom": 0.076, "relaxation_settled": true, "thickest_mixed_layer_angstrom": 0.0, "contact_atoms": 76, "contact_atoms_over_3.6_angstrom_from_the_semiconductors": 50, "structure_from_the_learned_potential": {"lattice_angstrom": [[4.013, 5.676, 0.0], [-4.013, 5.676, 0.0], [-2.01, -0.664, 41.646]], "species": ["B", "B", "B", "B", "Ru", "Ru", "Ru", "Ru", "B", "B", "B", "B", "B", "B", "B", "B", "Ru", "Ru", "Ru", "Ru", "Ge", "Ge", "Ge", "Ge", "Ge", "Ge", "Ge", "Ge", "Ge", "Ge", "Ge", "Ge", "Ge", "Ge", "Ge", "Ge", "Ge", "Ge", "Ge", "Ge", "Ge", "Ge", "Ge", "Ge", "Ge", "Ge", "Ge", "Ge", "Ge", "Ge", "Ge", "Ge", "Ge", "Ge", "Ge", "Ge", "Ge", "Ge", "Ge", "Ge", "Ge", "Ge", "Ge", "Ge", "Ge", "Ge", "Ge", "Ge", "Ge", "Ge", "Ge", "Ge", "Ru", "Ru", "Ru", "Ru", "B", "B", "B", "B", "B", "B", "B", "B", "Ru", "Ru", "Ru", "Ru", "B", "B", "B", "B", "B", "B", "B", "B", "Ru", "Ru", "Ru", "Ru", "B", "B", "B", "B", "B", "B", "B", "B", "Ru", "Ru", "Ru", "Ru", "B", "B", "B", "B", "B", "B", "B", "B", "Ru", "Ru", "Ru", "Ru", "B", "B", "B", "B"], "cartesian_positions_angstrom": [[-1.066, 5.288, -17.095], [2.948, 5.289, -17.094], [-1.072, 2.453, -17.06], [-1.068, 8.127, -17.056], [-3.134, 5.288, -16.186], [0.879, 5.275, -16.186], [0.879, 2.453, -16.163], [0.88, 8.125, -16.143], [-1.075, 5.277, -15.252], [2.941, 5.304, -15.249], [-1.072, 2.453, -15.17], [-1.068, 8.128, -15.151], [0.03, 1.032, -14.748], [0.029, 3.87, -14.744], [0.022, 6.694, -14.737], [0.018, 9.553, -14.739], [-2.004, 6.694, -13.933], [2.051, 6.675, -13.912], [2.025, 3.902, -13.897], [-1.971, 3.92, -13.885], [-0.032, 5.298, -12.697], [-0.03, 10.843, -12.64], [-1.199, 2.475, -12.036], [1.356, 2.472, -11.993], [0.004, 5.738, -10.175], [4.006, 5.618, -10.072], [2.037, 7.102, -9.966], [-2.03, 7.075, -9.924], [-0.001, 4.306, -8.101], [0.0, 9.907, -8.041], [-1.989, 2.853, -8.004], [1.987, 2.86, -7.991], [-2.007, 7.095, -6.02], [2.007, 7.095, -6.02], [-4.013, 5.676, -6.02], [0.0, 5.676, -6.02], [0.0, 9.932, -4.013], [0.0, 4.257, -4.013], [-2.007, 8.514, -4.013], [-2.007, 2.838, -4.013], [-2.007, 7.095, -2.007], [2.007, 7.095, -2.007], [-4.013, 5.676, -2.007], [0.0, 5.676, -2.007], [0.0, 9.932, 0.0], [0.0, 4.257, 0.0], [-2.007, 8.514, 0.0], [-2.007, 2.838, 0.0], [-2.007, 7.095, 2.007], [2.007, 7.095, 2.007], [-4.013, 5.676, 2.007], [0.0, 5.676, 2.007], [0.0, 9.932, 4.013], [0.0, 4.257, 4.013], [-2.007, 8.514, 4.013], [-2.007, 2.838, 4.013], [-2.007, 7.095, 6.02], [2.007, 7.095, 6.02], [-4.013, 5.676, 6.02], [0.0, 5.676, 6.02], [-0.021, 4.233, 7.989], [0.017, 9.916, 8.004], [-2.008, 8.539, 8.039], [2.003, 8.464, 8.1], [-0.027, 5.69, 9.925], [0.027, 11.341, 9.969], [-2.016, 7.147, 10.07], [2.007, 7.029, 10.175], [-0.645, 4.605, 11.99], [-3.206, 4.606, 12.032], [-2.036, 7.575, 12.637], [1.972, 7.458, 12.697], [0.038, 8.831, 13.875], [0.02, 3.172, 13.886], [0.044, 0.4, 13.91], [0.001, 6.059, 13.93], [2.024, 3.192, 14.729], [2.024, 6.052, 14.733], [-1.979, 3.2, 14.736], [-1.981, 6.041, 14.747], [0.934, 4.62, 15.148], [-3.085, 4.619, 15.169], [0.929, 1.771, 15.248], [0.927, 7.474, 15.25], [2.882, 4.622, 16.139], [-1.133, 4.619, 16.16], [-1.132, 7.46, 16.183], [-1.132, 1.796, 16.184], [0.934, 4.621, 17.052], [-3.084, 4.62, 17.056], [0.937, 1.784, 17.091], [0.937, 7.461, 17.092], [-1.991, 6.033, 17.581], [2.023, 3.212, 17.576], [2.024, 6.035, 17.576], [-1.992, 3.214, 17.582], [0.074, 0.363, 18.492], [0.074, 3.208, 18.49], [0.074, 6.04, 18.489], [0.073, 8.883, 18.493], [-1.991, 6.041, 19.405], [2.021, 3.207, 19.403], [2.022, 6.04, 19.402], [-1.992, 3.207, 19.406], [0.918, 1.786, 19.906], [0.918, 4.624, 19.908], [0.918, 7.461, 19.906], [-3.096, 4.624, 19.909], [-1.145, 7.461, 20.819], [2.869, 4.623, 20.823], [-1.144, 1.785, 20.819], [-1.144, 4.623, 20.823], [0.919, 1.784, 21.735], [0.919, 4.622, 21.737], [0.918, 7.46, 21.734], [-3.094, 4.623, 21.737], [-1.991, 6.045, 22.239], [2.022, 3.203, 22.239], [2.023, 6.045, 22.237], [-1.991, 3.203, 22.236], [0.074, 0.371, 23.153], [0.074, 3.203, 23.152], [0.074, 6.048, 23.15], [0.073, 8.879, 23.149], [-1.989, 6.05, 24.066], [2.023, 3.199, 24.065], [2.022, 6.053, 24.061], [-1.992, 3.197, 24.06]]}, "structure_relaxed_in_r2scan": {"lattice_angstrom": [[4.013, 5.676, 0.0], [-4.013, 5.676, 0.0], [-2.039, -0.658, 41.533]], "species": ["B", "B", "B", "B", "Ru", "Ru", "Ru", "Ru", "B", "B", "B", "B", "B", "B", "B", "B", "Ru", "Ru", "Ru", "Ru", "Ge", "Ge", "Ge", "Ge", "Ge", "Ge", "Ge", "Ge", "Ge", "Ge", "Ge", "Ge", "Ge", "Ge", "Ge", "Ge", "Ge", "Ge", "Ge", "Ge", "Ge", "Ge", "Ge", "Ge", "Ge", "Ge", "Ge", "Ge", "Ge", "Ge", "Ge", "Ge", "Ge", "Ge", "Ge", "Ge", "Ge", "Ge", "Ge", "Ge", "Ge", "Ge", "Ge", "Ge", "Ge", "Ge", "Ge", "Ge", "Ge", "Ge", "Ge", "Ge", "Ru", "Ru", "Ru", "Ru", "B", "B", "B", "B", "B", "B", "B", "B", "Ru", "Ru", "Ru", "Ru", "B", "B", "B", "B", "B", "B", "B", "B", "Ru", "Ru", "Ru", "Ru", "B", "B", "B", "B", "B", "B", "B", "B", "Ru", "Ru", "Ru", "Ru", "B", "B", "B", "B", "B", "B", "B", "B", "Ru", "Ru", "Ru", "Ru", "B", "B", "B", "B"], "cartesian_positions_angstrom": [[-1.027, 5.282, -17.02], [2.989, 5.284, -17.012], [-1.033, 2.447, -16.977], [-1.022, 8.123, -16.981], [-3.082, 5.287, -16.119], [0.925, 5.268, -16.135], [0.92, 2.448, -16.095], [0.924, 8.119, -16.067], [-1.017, 5.277, -15.181], [3.002, 5.286, -15.171], [-1.022, 2.443, -15.099], [-1.027, 8.123, -15.1], [0.068, 1.029, -14.669], [0.062, 3.859, -14.676], [0.045, 6.695, -14.684], [0.04, 9.538, -14.677], [-1.99, 6.691, -13.88], [2.047, 6.649, -13.877], [2.022, 3.885, -13.862], [-1.964, 3.924, -13.859], [0.077, 5.242, -12.643], [0.095, 10.881, -12.598], [-1.31, 2.461, -11.996], [1.202, 2.459, -11.998], [-0.034, 5.717, -10.149], [3.987, 5.636, -10.053], [1.99, 7.088, -9.925], [-2.047, 7.108, -9.933], [-0.013, 4.294, -8.081], [-0.011, 9.906, -8.033], [-2.005, 2.857, -7.982], [1.981, 2.86, -7.978], [-2.007, 7.095, -6.02], [2.007, 7.095, -6.02], [-4.013, 5.676, -6.02], [0.0, 5.676, -6.02], [0.0, 9.932, -4.013], [0.0, 4.257, -4.013], [-2.007, 8.514, -4.013], [-2.007, 2.838, -4.013], [-2.007, 7.095, -2.007], [2.007, 7.095, -2.007], [-4.013, 5.676, -2.007], [0.0, 5.676, -2.007], [0.0, 9.932, 0.0], [0.0, 4.257, 0.0], [-2.007, 8.514, 0.0], [-2.007, 2.838, 0.0], [-2.007, 7.095, 2.007], [2.007, 7.095, 2.007], [-4.013, 5.676, 2.007], [0.0, 5.676, 2.007], [0.0, 9.932, 4.013], [0.0, 4.257, 4.013], [-2.007, 8.514, 4.013], [-2.007, 2.838, 4.013], [-2.007, 7.095, 6.02], [2.007, 7.095, 6.02], [-4.013, 5.676, 6.02], [0.0, 5.676, 6.02], [-0.032, 4.233, 7.984], [-0.004, 9.913, 7.988], [-2.023, 8.534, 8.042], [1.986, 8.472, 8.088], [-0.053, 5.651, 9.951], [-0.028, 11.35, 9.94], [-2.044, 7.126, 10.069], [1.96, 7.046, 10.165], [-0.824, 4.623, 12.02], [-3.34, 4.623, 12.018], [-1.934, 7.549, 12.621], [2.06, 7.514, 12.666], [0.019, 8.831, 13.883], [-0.009, 3.194, 13.886], [0.014, 0.429, 13.904], [-0.011, 6.064, 13.908], [2.021, 3.216, 14.703], [2.025, 6.059, 14.712], [-1.97, 3.219, 14.702], [-1.965, 6.049, 14.698], [0.952, 4.63, 15.128], [-3.056, 4.635, 15.127], [0.968, 1.792, 15.198], [0.963, 7.478, 15.208], [2.904, 4.635, 16.096], [-1.114, 4.629, 16.124], [-1.103, 7.466, 16.148], [-1.109, 1.81, 16.164], [0.956, 4.63, 17.01], [-3.068, 4.63, 17.006], [0.955, 1.793, 17.041], [0.951, 7.471, 17.049], [-1.969, 6.041, 17.536], [2.045, 3.221, 17.534], [2.046, 6.041, 17.532], [-1.97, 3.228, 17.541], [0.1, 0.363, 18.452], [0.093, 3.212, 18.453], [0.096, 6.052, 18.449], [0.098, 8.89, 18.457], [-1.97, 6.04, 19.363], [2.04, 3.219, 19.363], [2.042, 6.041, 19.361], [-1.969, 3.214, 19.367], [0.938, 1.792, 19.859], [0.944, 4.631, 19.873], [0.938, 7.464, 19.863], [-3.076, 4.629, 19.871], [-1.122, 7.459, 20.768], [2.891, 4.635, 20.797], [-1.126, 1.794, 20.776], [-1.126, 4.623, 20.79], [0.943, 1.787, 21.691], [0.937, 4.626, 21.706], [0.937, 7.464, 21.693], [-3.076, 4.629, 21.702], [-1.973, 6.052, 22.204], [2.039, 3.199, 22.202], [2.041, 6.054, 22.202], [-1.97, 3.204, 22.198], [0.093, 0.366, 23.115], [0.09, 3.206, 23.11], [0.097, 6.055, 23.112], [0.096, 8.88, 23.106], [-1.97, 6.053, 24.032], [2.042, 3.198, 24.03], [2.041, 6.054, 24.028], [-1.974, 3.191, 24.023]]}}, {"contact_face": "(010)", "contact_strains_percent": [-0.6, -1.1], "area_angstrom2": 68.3, "formula": "B72Ge78Ru42", "electron_barrier_eV": 0.61, "hole_barrier_eV": 0.04, "interface_energy_J_per_m2": 1.21, "k_mesh": [4, 4, 1], "largest_force_eV_per_angstrom": 0.141, "relaxation_settled": true, "thickest_mixed_layer_angstrom": 0.0, "contact_atoms": 114, "contact_atoms_over_3.6_angstrom_from_the_semiconductors": 78, "structure_from_the_learned_potential": {"lattice_angstrom": [[4.013, 5.676, 0.0], [-8.027, 5.676, 0.0], [-1.342, -1.892, 41.605]], "species": ["B", "B", "B", "B", "B", "B", "Ru", "Ru", "Ru", "Ru", "Ru", "Ru", "B", "B", "B", "B", "B", "B", "B", "B", "B", "B", "B", "B", "Ru", "Ru", "Ru", "Ru", "Ru", "Ru", "Ge", "Ge", "Ge", "Ge", "Ge", "Ge", "Ge", "Ge", "Ge", "Ge", "Ge", "Ge", "Ge", "Ge", "Ge", "Ge", "Ge", "Ge", "Ge", "Ge", "Ge", "Ge", "Ge", "Ge", "Ge", "Ge", "Ge", "Ge", "Ge", "Ge", "Ge", "Ge", "Ge", "Ge", "Ge", "Ge", "Ge", "Ge", "Ge", "Ge", "Ge", "Ge", "Ge", "Ge", "Ge", "Ge", "Ge", "Ge", "Ge", "Ge", "Ge", "Ge", "Ge", "Ge", "Ge", "Ge", "Ge", "Ge", "Ge", "Ge", "Ge", "Ge", "Ge", "Ge", "Ge", "Ge", "Ge", "Ge", "Ge", "Ge", "Ge", "Ge", "Ge", "Ge", "Ge", "Ge", "Ge", "Ge", "Ru", "Ru", "Ru", "Ru", "Ru", "Ru", "B", "B", "B", "B", "B", "B", "B", "B", "B", "B", "B", "B", "Ru", "Ru", "Ru", "Ru", "Ru", "Ru", "B", "B", "B", "B", "B", "B", "B", "B", "B", "B", "B", "B", "Ru", "Ru", "Ru", "Ru", "Ru", "Ru", "B", "B", "B", "B", "B", "B", "B", "B", "B", "B", "B", "B", "Ru", "Ru", "Ru", "Ru", "Ru", "Ru", "B", "B", "B", "B", "B", "B", "B", "B", "B", "B", "B", "B", "Ru", "Ru", "Ru", "Ru", "Ru", "Ru", "B", "B", "B", "B", "B", "B"], "cartesian_positions_angstrom": [[-3.305, 4.4, -17.086], [2.05, 6.289, -17.074], [-0.624, 5.345, -17.051], [-4.637, 8.183, -17.042], [-1.964, 9.125, -17.036], [0.717, 1.561, -17.032], [-2.623, 2.459, -16.178], [-3.961, 6.218, -16.178], [0.068, 3.411, -16.143], [2.761, 4.342, -16.133], [-1.28, 7.177, -16.143], [-6.623, 5.281, -16.125], [2.054, 6.296, -15.247], [-3.304, 4.377, -15.24], [-4.642, 8.176, -15.157], [-0.623, 5.34, -15.156], [0.705, 1.581, -15.142], [-1.96, 9.112, -15.136], [-1.005, 2.144, -14.738], [-2.336, 5.885, -14.741], [0.353, 6.854, -14.735], [-4.989, 4.92, -14.705], [1.681, 3.079, -14.694], [-3.657, 9.679, -14.674], [-5.633, 6.838, -13.953], [3.637, 5.916, -13.959], [-2.976, 7.723, -13.914], [0.999, 4.98, -13.894], [-1.687, 4.02, -13.864], [-0.273, 8.716, -13.858], [-2.247, 1.664, -12.704], [-3.715, 5.319, -12.687], [1.955, 2.878, -12.216], [-3.925, 9.866, -12.211], [-0.26, 4.41, -11.916], [-1.772, 8.526, -11.919], [-4.0, 5.767, -10.195], [2.003, 7.007, -10.184], [-6.066, 7.15, -10.11], [-3.982, 11.285, -10.099], [-1.98, 7.15, -9.905], [-0.032, 5.672, -9.861], [-2.033, 2.785, -8.116], [-3.99, 4.321, -8.12], [-6.009, 8.492, -8.041], [-4.017, 9.95, -8.033], [-1.987, 8.583, -7.959], [-0.016, 4.184, -7.958], [-2.007, 7.095, -6.02], [-6.02, 7.095, -6.02], [2.007, 7.095, -6.02], [-4.013, 5.676, -6.02], [-8.027, 5.676, -6.02], [0.0, 5.676, -6.02], [-4.013, 4.257, -4.013], [-4.013, 9.932, -4.013], [0.0, 4.257, -4.013], [-2.007, 8.514, -4.013], [-6.02, 8.514, -4.013], [-2.007, 2.838, -4.013], [-2.007, 7.095, -2.007], [-6.02, 7.095, -2.007], [2.007, 7.095, -2.007], [-4.013, 5.676, -2.007], [-8.027, 5.676, -2.007], [0.0, 5.676, -2.007], [-4.013, 4.257, 0.0], [-4.013, 9.932, 0.0], [0.0, 4.257, 0.0], [-2.007, 8.514, 0.0], [-6.02, 8.514, 0.0], [-2.007, 2.838, 0.0], [-2.007, 7.095, 2.007], [-6.02, 7.095, 2.007], [2.007, 7.095, 2.007], [-4.013, 5.676, 2.007], [-8.027, 5.676, 2.007], [0.0, 5.676, 2.007], [-4.013, 4.257, 4.013], [-4.013, 9.932, 4.013], [0.0, 4.257, 4.013], [-2.007, 8.514, 4.013], [-6.02, 8.514, 4.013], [-2.007, 2.838, 4.013], [-2.007, 7.095, 6.02], [-6.02, 7.095, 6.02], [2.007, 7.095, 6.02], [-4.013, 5.676, 6.02], [-8.027, 5.676, 6.02], [0.0, 5.676, 6.02], [-4.032, 9.86, 7.958], [-1.987, 2.904, 7.961], [-4.018, 4.271, 8.032], [-1.998, 8.492, 8.039], [0.022, 4.319, 8.12], [-6.048, 8.46, 8.115], [3.98, 5.663, 9.868], [-1.978, 1.47, 9.907], [-3.981, 5.603, 10.1], [-2.054, 7.147, 10.106], [-6.025, 6.997, 10.177], [0.011, 5.768, 10.195], [-1.772, 2.848, 11.92], [-4.264, 10.064, 11.915], [-2.056, 8.542, 12.212], [-3.93, 4.185, 12.211], [0.289, 5.315, 12.683], [-6.263, 7.337, 12.697], [-0.271, 3.04, 13.857], [2.326, 4.027, 13.858], [-7.025, 4.979, 13.895], [1.038, 7.726, 13.913], [-4.39, 5.919, 13.954], [-1.62, 6.839, 13.957], [-3.66, 4.007, 14.67], [-2.333, 8.755, 14.698], [-0.976, 4.92, 14.702], [0.355, 1.177, 14.737], [1.675, 5.884, 14.74], [-5.02, 7.821, 14.735], [-1.96, 3.435, 15.137], [-3.312, 7.257, 15.142], [3.389, 5.339, 15.157], [-0.63, 8.178, 15.157], [0.708, 4.375, 15.24], [-5.971, 6.296, 15.246], [-2.608, 5.28, 16.122], [-1.278, 1.5, 16.142], [-5.265, 4.341, 16.133], [-3.945, 9.085, 16.144], [1.392, 2.457, 16.177], [0.054, 6.217, 16.176], [-3.296, 7.236, 17.034], [-1.963, 3.449, 17.035], [-0.624, 8.182, 17.042], [3.39, 5.344, 17.052], [-5.975, 6.288, 17.075], [0.709, 4.399, 17.085], [-2.32, 8.738, 17.551], [1.694, 5.895, 17.571], [-4.989, 7.793, 17.564], [-3.658, 4.005, 17.551], [-1.002, 4.944, 17.566], [0.341, 1.163, 17.572], [-1.678, 6.896, 18.464], [2.34, 4.057, 18.481], [-4.346, 5.951, 18.467], [-3.016, 2.165, 18.466], [-0.346, 3.109, 18.481], [-7.027, 5.003, 18.478], [-2.328, 8.731, 19.379], [1.689, 5.895, 19.391], [-5.0, 7.785, 19.388], [-3.664, 4.002, 19.379], [-0.992, 4.948, 19.388], [0.35, 1.164, 19.392], [-3.295, 7.22, 19.886], [0.716, 4.379, 19.892], [-5.968, 6.273, 19.891], [-0.622, 8.163, 19.882], [-1.963, 3.434, 19.887], [3.394, 5.326, 19.893], [-3.949, 9.058, 20.802], [0.066, 6.22, 20.8], [1.404, 2.435, 20.806], [-5.287, 4.327, 20.797], [-2.612, 5.275, 20.797], [-1.271, 1.49, 20.804], [-3.301, 7.219, 21.716], [0.72, 4.382, 21.719], [-5.972, 6.272, 21.722], [-0.623, 8.165, 21.712], [-1.959, 3.437, 21.714], [3.395, 5.329, 21.722], [-2.332, 8.734, 22.216], [1.688, 5.895, 22.22], [-5.002, 7.788, 22.227], [-3.666, 4.005, 22.214], [-0.991, 4.95, 22.215], [0.348, 1.165, 22.228], [-1.686, 6.893, 23.123], [2.34, 4.059, 23.138], [-4.355, 5.949, 23.138], [-3.014, 2.166, 23.124], [-0.342, 3.112, 23.128], [-7.03, 5.004, 23.141], [-2.344, 8.727, 24.038], [1.697, 5.9, 24.043], [-4.999, 7.787, 24.054], [-3.661, 4.003, 24.034], [-1.0, 4.946, 24.035], [0.353, 1.17, 24.057]]}, "structure_relaxed_in_r2scan": {"lattice_angstrom": [[4.013, 5.676, 0.0], [-8.027, 5.676, 0.0], [-1.341, -1.887, 41.535]], "species": ["B", "B", "B", "B", "B", "B", "Ru", "Ru", "Ru", "Ru", "Ru", "Ru", "B", "B", "B", "B", "B", "B", "B", "B", "B", "B", "B", "B", "Ru", "Ru", "Ru", "Ru", "Ru", "Ru", "Ge", "Ge", "Ge", "Ge", "Ge", "Ge", "Ge", "Ge", "Ge", "Ge", "Ge", "Ge", "Ge", "Ge", "Ge", "Ge", "Ge", "Ge", "Ge", "Ge", "Ge", "Ge", "Ge", "Ge", "Ge", "Ge", "Ge", "Ge", "Ge", "Ge", "Ge", "Ge", "Ge", "Ge", "Ge", "Ge", "Ge", "Ge", "Ge", "Ge", "Ge", "Ge", "Ge", "Ge", "Ge", "Ge", "Ge", "Ge", "Ge", "Ge", "Ge", "Ge", "Ge", "Ge", "Ge", "Ge", "Ge", "Ge", "Ge", "Ge", "Ge", "Ge", "Ge", "Ge", "Ge", "Ge", "Ge", "Ge", "Ge", "Ge", "Ge", "Ge", "Ge", "Ge", "Ge", "Ge", "Ge", "Ge", "Ru", "Ru", "Ru", "Ru", "Ru", "Ru", "B", "B", "B", "B", "B", "B", "B", "B", "B", "B", "B", "B", "Ru", "Ru", "Ru", "Ru", "Ru", "Ru", "B", "B", "B", "B", "B", "B", "B", "B", "B", "B", "B", "B", "Ru", "Ru", "Ru", "Ru", "Ru", "Ru", "B", "B", "B", "B", "B", "B", "B", "B", "B", "B", "B", "B", "Ru", "Ru", "Ru", "Ru", "Ru", "Ru", "B", "B", "B", "B", "B", "B", "B", "B", "B", "B", "B", "B", "Ru", "Ru", "Ru", "Ru", "Ru", "Ru", "B", "B", "B", "B", "B", "B"], "cartesian_positions_angstrom": [[-3.303, 4.381, -17.035], [2.059, 6.274, -17.026], [-0.616, 5.336, -16.995], [-4.634, 8.163, -16.995], [-1.959, 9.105, -16.984], [0.716, 1.547, -16.988], [-2.617, 2.454, -16.156], [-3.942, 6.215, -16.159], [0.067, 3.404, -16.096], [2.758, 4.336, -16.111], [-1.268, 7.158, -16.084], [-6.65, 5.274, -16.098], [2.066, 6.3, -15.194], [-3.31, 4.379, -15.19], [-4.641, 8.173, -15.131], [-0.614, 5.325, -15.113], [0.703, 1.576, -15.114], [-1.965, 9.097, -15.097], [-0.998, 2.128, -14.701], [-2.326, 5.865, -14.708], [0.375, 6.826, -14.693], [-5.004, 4.899, -14.668], [1.689, 3.058, -14.666], [-3.645, 9.661, -14.631], [-5.642, 6.814, -13.96], [3.67, 5.888, -13.949], [-2.995, 7.66, -13.894], [1.032, 4.952, -13.856], [-1.677, 3.978, -13.847], [-0.25, 8.686, -13.852], [-2.247, 1.688, -12.637], [-3.805, 5.346, -12.649], [2.096, 2.866, -12.174], [-3.875, 9.966, -12.096], [-0.21, 4.283, -11.904], [-1.813, 8.548, -11.939], [-4.016, 5.764, -10.165], [1.987, 6.996, -10.149], [-6.068, 7.172, -10.068], [-3.992, 11.327, -10.029], [-1.979, 7.139, -9.936], [-0.047, 5.642, -9.879], [-2.048, 2.797, -8.103], [-4.003, 4.312, -8.102], [-6.007, 8.516, -8.02], [-4.006, 9.95, -8.012], [-1.991, 8.568, -7.972], [-0.025, 4.183, -7.955], [-2.007, 7.095, -6.02], [-6.02, 7.095, -6.02], [2.007, 7.095, -6.02], [-4.013, 5.676, -6.02], [-8.027, 5.676, -6.02], [0.0, 5.676, -6.02], [-4.013, 4.257, -4.013], [-4.013, 9.932, -4.013], [0.0, 4.257, -4.013], [-2.007, 8.514, -4.013], [-6.02, 8.514, -4.013], [-2.007, 2.838, -4.013], [-2.007, 7.095, -2.007], [-6.02, 7.095, -2.007], [2.007, 7.095, -2.007], [-4.013, 5.676, -2.007], [-8.027, 5.676, -2.007], [0.0, 5.676, -2.007], [-4.013, 4.257, 0.0], [-4.013, 9.932, 0.0], [0.0, 4.257, 0.0], [-2.007, 8.514, 0.0], [-6.02, 8.514, 0.0], [-2.007, 2.838, 0.0], [-2.007, 7.095, 2.007], [-6.02, 7.095, 2.007], [2.007, 7.095, 2.007], [-4.013, 5.676, 2.007], [-8.027, 5.676, 2.007], [0.0, 5.676, 2.007], [-4.013, 4.257, 4.013], [-4.013, 9.932, 4.013], [0.0, 4.257, 4.013], [-2.007, 8.514, 4.013], [-6.02, 8.514, 4.013], [-2.007, 2.838, 4.013], [-2.007, 7.095, 6.02], [-6.02, 7.095, 6.02], [2.007, 7.095, 6.02], [-4.013, 5.676, 6.02], [-8.027, 5.676, 6.02], [0.0, 5.676, 6.02], [-4.037, 9.86, 7.959], [-1.99, 2.891, 7.976], [-4.007, 4.274, 8.019], [-1.994, 8.513, 8.024], [0.013, 4.31, 8.104], [-6.058, 8.47, 8.108], [3.968, 5.637, 9.892], [-1.975, 1.461, 9.941], [-3.989, 5.643, 10.045], [-2.05, 7.166, 10.074], [-6.037, 6.994, 10.159], [0.002, 5.761, 10.173], [-1.808, 2.863, 11.949], [-4.218, 9.947, 11.917], [-1.93, 8.535, 12.18], [-3.883, 4.276, 12.12], [0.202, 5.349, 12.661], [-6.262, 7.372, 12.65], [-0.254, 3.014, 13.867], [2.33, 3.989, 13.859], [-6.999, 4.958, 13.876], [1.014, 7.67, 13.908], [-4.364, 5.894, 13.963], [-1.635, 6.815, 13.977], [-3.65, 3.99, 14.647], [-2.33, 8.737, 14.682], [-0.993, 4.902, 14.686], [0.371, 1.155, 14.714], [1.684, 5.872, 14.726], [-5.017, 7.811, 14.717], [-1.968, 3.425, 15.115], [-3.316, 7.256, 15.13], [3.396, 5.33, 15.132], [-0.634, 8.176, 15.146], [0.701, 4.383, 15.206], [-5.964, 6.306, 15.212], [-2.641, 5.278, 16.117], [-1.27, 1.487, 16.106], [-5.276, 4.338, 16.128], [-3.952, 9.083, 16.111], [1.393, 2.46, 16.176], [0.07, 6.221, 16.173], [-3.301, 7.23, 17.004], [-1.963, 3.433, 17.004], [-0.625, 8.167, 17.013], [3.396, 5.34, 17.015], [-5.969, 6.279, 17.045], [0.706, 4.387, 17.053], [-2.33, 8.729, 17.52], [1.703, 5.887, 17.541], [-4.987, 7.793, 17.533], [-3.664, 3.993, 17.532], [-1.005, 4.935, 17.538], [0.342, 1.159, 17.541], [-1.679, 6.889, 18.438], [2.344, 4.054, 18.456], [-4.336, 5.948, 18.441], [-3.017, 2.158, 18.444], [-0.346, 3.104, 18.462], [-7.013, 5.001, 18.452], [-2.326, 8.721, 19.349], [1.689, 5.887, 19.364], [-5.0, 7.775, 19.359], [-3.663, 3.994, 19.357], [-0.998, 4.943, 19.364], [0.352, 1.156, 19.363], [-3.295, 7.211, 19.862], [0.717, 4.373, 19.864], [-5.966, 6.268, 19.865], [-0.62, 8.152, 19.856], [-1.965, 3.433, 19.871], [3.4, 5.325, 19.868], [-3.953, 9.048, 20.769], [0.064, 6.216, 20.778], [1.401, 2.432, 20.787], [-5.291, 4.32, 20.767], [-2.619, 5.265, 20.787], [-1.276, 1.481, 20.776], [-3.3, 7.218, 21.684], [0.722, 4.374, 21.694], [-5.969, 6.262, 21.697], [-0.623, 8.158, 21.688], [-1.953, 3.428, 21.691], [3.395, 5.324, 21.689], [-2.334, 8.728, 22.189], [1.69, 5.885, 22.195], [-4.998, 7.778, 22.198], [-3.666, 3.994, 22.19], [-0.988, 4.937, 22.196], [0.349, 1.155, 22.203], [-1.683, 6.888, 23.088], [2.349, 4.054, 23.109], [-4.348, 5.944, 23.111], [-3.011, 2.162, 23.098], [-0.328, 3.108, 23.11], [-7.028, 4.997, 23.114], [-2.342, 8.717, 24.015], [1.703, 5.902, 24.02], [-4.999, 7.777, 24.023], [-3.649, 3.996, 24.012], [-0.998, 4.946, 24.016], [0.348, 1.161, 24.034]]}}, {"contact_face": "(110)", "contact_strains_percent": [4.0, -0.6], "area_angstrom2": 45.6, "formula": "B40Ge52Ru24", "electron_barrier_eV": 0.7, "hole_barrier_eV": -0.04, "interface_energy_J_per_m2": 1.18, "k_mesh": [4, 4, 1], "largest_force_eV_per_angstrom": 0.069, "relaxation_settled": true, "thickest_mixed_layer_angstrom": 0.0, "contact_atoms": 64, "contact_atoms_over_3.6_angstrom_from_the_semiconductors": 40, "structure_from_the_learned_potential": {"lattice_angstrom": [[4.013, 5.676, 0.0], [-4.013, 5.676, 0.0], [-2.015, -2.071, 39.235]], "species": ["B", "B", "B", "B", "Ru", "Ru", "Ru", "Ru", "B", "B", "B", "B", "B", "B", "B", "B", "Ru", "Ru", "Ru", "Ru", "Ge", "Ge", "Ge", "Ge", "Ge", "Ge", "Ge", "Ge", "Ge", "Ge", "Ge", "Ge", "Ge", "Ge", "Ge", "Ge", "Ge", "Ge", "Ge", "Ge", "Ge", "Ge", "Ge", "Ge", "Ge", "Ge", "Ge", "Ge", "Ge", "Ge", "Ge", "Ge", "Ge", "Ge", "Ge", "Ge", "Ge", "Ge", "Ge", "Ge", "Ge", "Ge", "Ge", "Ge", "Ge", "Ge", "Ge", "Ge", "Ge", "Ge", "Ge", "Ge", "Ru", "Ru", "Ru", "Ru", "B", "B", "B", "B", "B", "B", "B", "B", "Ru", "Ru", "Ru", "Ru", "B", "B", "B", "B", "B", "B", "B", "B", "Ru", "Ru", "Ru", "Ru", "B", "B", "B", "B", "B", "B", "B", "B", "Ru", "Ru", "Ru", "Ru", "B", "B", "B", "B"], "cartesian_positions_angstrom": [[1.571, 7.78, -16.458], [-2.442, 7.78, -16.458], [0.476, 4.94, -16.457], [0.476, 10.616, -16.457], [-1.585, 4.116, -16.034], [2.429, 4.116, -16.034], [-0.382, 6.967, -16.026], [-0.382, 1.291, -16.026], [-2.469, 6.164, -15.501], [1.544, 6.164, -15.501], [0.499, 3.324, -15.493], [0.499, 9.0, -15.493], [1.629, 3.747, -14.027], [-2.384, 3.747, -14.027], [0.414, 0.911, -14.003], [0.414, 6.586, -14.003], [-1.624, 5.712, -13.673], [2.389, 5.712, -13.673], [-0.35, 2.887, -13.637], [-0.35, 8.563, -13.637], [0.386, 4.885, -12.395], [0.386, 10.56, -12.395], [-2.346, 7.743, -12.396], [1.668, 7.743, -12.396], [0.018, 11.34, -10.032], [0.018, 5.664, -10.032], [-2.023, 7.088, -10.006], [1.991, 7.088, -10.006], [2.007, 2.846, -8.028], [2.008, 8.521, -8.028], [-0.001, 9.926, -8.031], [-0.001, 4.25, -8.031], [-2.007, 7.095, -6.02], [2.007, 7.095, -6.02], [-4.013, 5.676, -6.02], [0.0, 5.676, -6.02], [0.0, 9.932, -4.013], [0.0, 4.257, -4.013], [-2.007, 8.514, -4.013], [-2.007, 2.838, -4.013], [-2.007, 7.095, -2.007], [2.007, 7.095, -2.007], [-4.013, 5.676, -2.007], [0.0, 5.676, -2.007], [0.0, 9.932, 0.0], [0.0, 4.257, 0.0], [-2.007, 8.514, 0.0], [-2.007, 2.838, 0.0], [-2.007, 7.095, 2.007], [2.007, 7.095, 2.007], [-4.013, 5.676, 2.007], [0.0, 5.676, 2.007], [0.0, 9.932, 4.013], [0.0, 4.257, 4.013], [-2.007, 8.514, 4.013], [-2.007, 2.838, 4.013], [-2.007, 7.095, 6.02], [2.007, 7.095, 6.02], [-4.013, 5.676, 6.02], [0.0, 5.676, 6.02], [-0.002, 4.248, 8.028], [-0.002, 9.924, 8.028], [2.002, 8.52, 8.031], [2.002, 2.844, 8.031], [3.995, 5.683, 10.006], [-0.018, 5.683, 10.006], [2.022, 7.102, 10.028], [-1.991, 7.102, 10.028], [-0.335, 10.697, 12.391], [-0.335, 5.022, 12.391], [2.386, 7.882, 12.391], [-1.628, 7.882, 12.391], [-2.356, 4.201, 13.634], [1.658, 4.201, 13.634], [0.382, 7.051, 13.67], [0.382, 1.375, 13.67], [-1.593, 6.177, 13.993], [2.42, 6.177, 13.993], [-0.375, 3.342, 14.021], [-0.375, 9.018, 14.021], [-1.51, 3.759, 15.488], [2.503, 3.759, 15.488], [-0.464, 6.597, 15.498], [-0.464, 0.921, 15.498], [-2.391, 5.794, 16.022], [1.622, 5.794, 16.022], [0.42, 2.971, 16.034], [0.42, 8.647, 16.034], [-1.534, 7.818, 16.453], [2.48, 7.818, 16.453], [-0.439, 4.981, 16.455], [-0.439, 10.656, 16.455], [-1.535, 5.362, 17.946], [2.478, 5.362, 17.946], [-0.443, 2.526, 17.949], [-0.443, 8.202, 17.949], [-2.389, 7.389, 18.409], [1.624, 7.389, 18.409], [0.411, 4.555, 18.413], [0.411, 10.231, 18.413], [-1.537, 3.737, 18.873], [2.476, 3.737, 18.873], [-0.441, 6.575, 18.874], [-0.441, 0.9, 18.874], [-1.54, 6.952, 20.359], [2.474, 6.952, 20.358], [-0.442, 4.116, 20.359], [-0.442, 9.792, 20.359], [1.622, 3.302, 20.821], [1.622, 8.977, 20.821], [0.408, 6.139, 20.821], [-3.605, 6.139, 20.821], [-1.537, 5.328, 21.285], [2.476, 5.328, 21.285], [-0.446, 8.165, 21.284], [-0.446, 2.489, 21.284]]}, "structure_relaxed_in_r2scan": {"lattice_angstrom": [[4.013, 5.676, 0.0], [-4.013, 5.676, 0.0], [-2.02, -2.063, 39.231]], "species": ["B", "B", "B", "B", "Ru", "Ru", "Ru", "Ru", "B", "B", "B", "B", "B", "B", "B", "B", "Ru", "Ru", "Ru", "Ru", "Ge", "Ge", "Ge", "Ge", "Ge", "Ge", "Ge", "Ge", "Ge", "Ge", "Ge", "Ge", "Ge", "Ge", "Ge", "Ge", "Ge", "Ge", "Ge", "Ge", "Ge", "Ge", "Ge", "Ge", "Ge", "Ge", "Ge", "Ge", "Ge", "Ge", "Ge", "Ge", "Ge", "Ge", "Ge", "Ge", "Ge", "Ge", "Ge", "Ge", "Ge", "Ge", "Ge", "Ge", "Ge", "Ge", "Ge", "Ge", "Ge", "Ge", "Ge", "Ge", "Ru", "Ru", "Ru", "Ru", "B", "B", "B", "B", "B", "B", "B", "B", "Ru", "Ru", "Ru", "Ru", "B", "B", "B", "B", "B", "B", "B", "B", "Ru", "Ru", "Ru", "Ru", "B", "B", "B", "B", "B", "B", "B", "B", "Ru", "Ru", "Ru", "Ru", "B", "B", "B", "B"], "cartesian_positions_angstrom": [[1.592, 7.77, -16.44], [-2.421, 7.77, -16.44], [0.5, 4.934, -16.442], [0.5, 10.609, -16.442], [-1.565, 4.112, -16.029], [2.448, 4.112, -16.029], [-0.357, 6.954, -16.024], [-0.357, 1.278, -16.024], [-2.438, 6.176, -15.479], [1.576, 6.176, -15.479], [0.517, 3.335, -15.485], [0.517, 9.011, -15.485], [1.616, 3.74, -14.016], [-2.397, 3.74, -14.016], [0.472, 0.893, -13.996], [0.472, 6.569, -13.996], [-1.549, 5.699, -13.668], [2.464, 5.699, -13.668], [-0.38, 2.875, -13.652], [-0.38, 8.551, -13.652], [0.447, 4.837, -12.332], [0.447, 10.513, -12.332], [-2.364, 7.72, -12.356], [1.65, 7.72, -12.356], [0.009, 11.35, -9.996], [0.009, 5.674, -9.996], [-2.031, 7.098, -9.974], [1.982, 7.098, -9.974], [1.993, 2.854, -8.004], [1.993, 8.53, -8.004], [-0.016, 9.924, -8.014], [-0.016, 4.248, -8.014], [-2.007, 7.095, -6.02], [2.007, 7.095, -6.02], [-4.013, 5.676, -6.02], [0.0, 5.676, -6.02], [0.0, 9.932, -4.013], [0.0, 4.257, -4.013], [-2.007, 8.514, -4.013], [-2.007, 2.838, -4.013], [-2.007, 7.095, -2.007], [2.007, 7.095, -2.007], [-4.013, 5.676, -2.007], [0.0, 5.676, -2.007], [0.0, 9.932, 0.0], [0.0, 4.257, 0.0], [-2.007, 8.514, 0.0], [-2.007, 2.838, 0.0], [-2.007, 7.095, 2.007], [2.007, 7.095, 2.007], [-4.013, 5.676, 2.007], [0.0, 5.676, 2.007], [0.0, 9.932, 4.013], [0.0, 4.257, 4.013], [-2.007, 8.514, 4.013], [-2.007, 2.838, 4.013], [-2.007, 7.095, 6.02], [2.007, 7.095, 6.02], [-4.013, 5.676, 6.02], [0.0, 5.676, 6.02], [-0.017, 4.238, 8.002], [-0.017, 9.914, 8.002], [1.988, 8.52, 8.013], [1.988, 2.845, 8.013], [3.983, 5.668, 9.972], [-0.03, 5.668, 9.972], [2.01, 7.091, 9.993], [-2.003, 7.091, 9.993], [-0.366, 10.719, 12.353], [-0.366, 5.043, 12.353], [2.445, 7.924, 12.33], [-1.568, 7.924, 12.33], [-2.396, 4.211, 13.65], [1.618, 4.211, 13.65], [0.449, 7.063, 13.667], [0.449, 1.387, 13.667], [-1.543, 6.193, 13.994], [2.47, 6.193, 13.994], [-0.4, 3.346, 14.014], [-0.4, 9.022, 14.014], [-1.5, 3.75, 15.484], [2.513, 3.75, 15.484], [-0.441, 6.585, 15.478], [-0.441, 0.91, 15.478], [-2.374, 5.807, 16.021], [1.639, 5.807, 16.021], [0.431, 2.974, 16.027], [0.431, 8.65, 16.027], [-1.518, 7.828, 16.44], [2.496, 7.828, 16.44], [-0.425, 4.991, 16.438], [-0.425, 10.666, 16.438], [-1.519, 5.362, 17.933], [2.494, 5.362, 17.933], [-0.425, 2.525, 17.935], [-0.425, 8.2, 17.935], [-2.367, 7.403, 18.404], [1.646, 7.403, 18.404], [0.423, 4.566, 18.405], [0.423, 10.241, 18.405], [-1.518, 3.758, 18.872], [2.495, 3.758, 18.872], [-0.427, 6.595, 18.872], [-0.427, 0.919, 18.872], [-1.519, 6.94, 20.358], [2.495, 6.94, 20.358], [-0.428, 4.102, 20.358], [-0.428, 9.778, 20.358], [1.645, 3.294, 20.824], [1.645, 8.97, 20.824], [0.422, 6.132, 20.825], [-3.592, 6.132, 20.825], [-1.52, 5.335, 21.296], [2.493, 5.335, 21.296], [-0.427, 8.172, 21.294], [-0.427, 2.497, 21.294]]}}, {"contact_face": "(011)", "contact_strains_percent": [-1.1, -2.2], "area_angstrom2": 68.3, "formula": "B69Ge79Ru42", "electron_barrier_eV": 0.53, "hole_barrier_eV": 0.12, "interface_energy_J_per_m2": 1.34, "rough_electron_barriers_at_the_semiconductors_upper_and_lower_faces_from_the_field_in_its_middle_eV": [0.59, 0.48], "k_mesh": [6, 2, 1], "largest_force_eV_per_angstrom": 0.076, "relaxation_settled": true, "thickest_mixed_layer_angstrom": 0.5, "contact_atoms": 111, "contact_atoms_over_3.6_angstrom_from_the_semiconductors": 75, "structure_from_the_learned_potential": {"lattice_angstrom": [[0.0, 5.676, 0.0], [-12.04, 0.0, 0.0], [-1.843, 1.927, 40.628]], "species": ["B", "B", "B", "B", "B", "B", "B", "B", "B", "B", "B", "B", "B", "B", "B", "B", "Ru", "Ru", "Ru", "Ru", "Ru", "Ru", "Ru", "Ru", "B", "B", "B", "Ge", "Ge", "Ru", "Ge", "Ge", "Ge", "Ge", "Ge", "Ge", "Ge", "Ge", "Ge", "Ge", "Ge", "Ge", "Ge", "Ge", "Ge", "Ge", "Ge", "Ge", "Ge", "Ge", "Ge", "Ge", "Ge", "Ge", "Ge", "Ge", "Ge", "Ge", "Ge", "Ge", "Ge", "Ge", "Ge", "Ge", "Ge", "Ge", "Ge", "Ge", "Ge", "Ge", "Ge", "Ge", "Ge", "Ge", "Ge", "Ge", "Ge", "Ge", "Ge", "Ge", "Ge", "Ge", "Ge", "Ge", "Ge", "Ge", "Ge", "Ge", "Ge", "Ge", "Ge", "Ge", "Ge", "Ge", "Ge", "Ge", "Ge", "Ge", "Ge", "Ge", "Ge", "Ge", "Ge", "Ge", "Ru", "Ge", "Ge", "Ge", "B", "B", "Ru", "Ru", "Ru", "Ru", "Ru", "Ru", "Ru", "Ru", "B", "B", "B", "B", "B", "B", "B", "B", "B", "B", "B", "B", "B", "B", "B", "B", "Ru", "Ru", "Ru", "Ru", "Ru", "Ru", "Ru", "Ru", "B", "B", "B", "B", "B", "B", "B", "B", "B", "B", "B", "B", "B", "B", "B", "B", "Ru", "Ru", "Ru", "Ru", "Ru", "Ru", "Ru", "Ru", "B", "B", "B", "B", "B", "B", "B", "B", "B", "B", "B", "B", "B", "B", "B", "B", "Ru", "Ru", "Ru", "Ru", "Ru", "Ru", "Ru", "Ru"], "cartesian_positions_angstrom": [[-10.586, 1.977, -16.614], [-4.563, 4.816, -16.608], [-4.559, 1.977, -16.602], [-10.58, 4.816, -16.591], [-7.004, 0.545, -15.919], [-7.005, 3.411, -15.913], [-0.969, 0.562, -15.896], [-0.97, 3.388, -15.885], [-5.917, 1.982, -15.439], [-11.916, 1.977, -15.408], [-5.92, 4.813, -15.417], [-11.92, 4.814, -15.386], [-2.361, 0.555, -14.661], [-8.387, 3.429, -14.661], [-8.376, 0.519, -14.645], [-2.374, 3.381, -14.604], [-3.905, 4.817, -14.536], [-9.863, 1.976, -14.538], [-3.909, 1.957, -14.515], [-9.907, 4.818, -14.504], [-6.37, 0.563, -13.869], [-6.391, 3.388, -13.852], [-0.376, 0.572, -13.822], [-0.374, 3.397, -13.8], [-7.942, 1.975, -13.716], [-1.968, 4.802, -13.571], [-1.975, 1.97, -13.549], [-8.068, 4.846, -12.666], [-10.732, 2.016, -12.301], [-2.849, 0.523, -12.216], [-4.961, 4.713, -12.218], [-5.015, 1.978, -12.16], [-10.855, 4.698, -12.143], [-1.436, 4.157, -11.444], [-1.788, 1.76, -10.34], [-7.997, 5.683, -10.205], [-4.111, 5.616, -10.034], [-10.015, 1.4, -10.019], [-6.017, 1.463, -9.955], [-12.03, 5.667, -9.894], [-8.039, 4.324, -8.099], [-2.026, 2.752, -8.071], [-10.024, 2.869, -8.032], [-3.975, 4.222, -8.025], [-6.04, 2.895, -8.0], [-0.034, 4.207, -7.952], [-2.007, 1.419, -6.02], [-10.033, 1.419, -6.02], [-6.02, 1.419, -6.02], [0.0, 0.0, -6.02], [-8.027, 0.0, -6.02], [-4.013, 0.0, -6.02], [0.0, 4.257, -4.013], [-8.027, 4.257, -4.013], [-4.013, 4.257, -4.013], [-10.033, 2.838, -4.013], [-6.02, 2.838, -4.013], [-2.007, 2.838, -4.013], [-10.033, 1.419, -2.007], [-6.02, 1.419, -2.007], [-2.007, 1.419, -2.007], [-8.027, 0.0, -2.007], [-4.013, 0.0, -2.007], [0.0, 0.0, -2.007], [-8.027, 4.257, 0.0], [-4.013, 4.257, 0.0], [0.0, 4.257, 0.0], [-6.02, 2.838, 0.0], [-2.007, 2.838, 0.0], [-10.033, 2.838, 0.0], [-6.02, 1.419, 2.007], [-2.007, 1.419, 2.007], [-10.033, 1.419, 2.007], [-4.013, 0.0, 2.007], [0.0, 0.0, 2.007], [-8.027, 0.0, 2.007], [-4.013, 4.257, 4.013], [0.0, 4.257, 4.013], [-8.027, 4.257, 4.013], [-2.007, 2.838, 4.013], [-10.033, 2.838, 4.013], [-6.02, 2.838, 4.013], [-2.007, 1.419, 6.02], [-10.033, 1.419, 6.02], [-6.02, 1.419, 6.02], [0.0, 0.0, 6.02], [-8.027, 0.0, 6.02], [-4.013, 0.0, 6.02], [-9.978, 2.893, 7.959], [-6.024, 2.868, 7.987], [-4.016, 4.255, 8.031], [-7.973, 4.302, 8.045], [-0.026, 4.234, 8.086], [-2.039, 2.804, 8.102], [-9.882, 1.213, 9.7], [-6.054, 1.444, 9.959], [-0.025, 0.149, 10.016], [-4.114, 5.636, 10.054], [-2.136, 1.482, 10.234], [-7.928, 5.441, 10.25], [-9.361, 2.503, 11.657], [-5.412, 5.11, 12.208], [-11.838, 2.616, 12.281], [-5.656, 2.403, 12.278], [-7.669, 4.066, 12.341], [-11.69, 5.328, 12.388], [-2.433, 2.41, 12.721], [-2.368, 5.227, 12.805], [-8.517, 5.394, 13.656], [-8.511, 2.517, 13.679], [-10.129, 1.126, 13.914], [-10.116, 3.966, 13.936], [-4.158, 1.019, 13.929], [-4.122, 3.836, 13.962], [-6.593, 2.525, 14.596], [-0.601, 2.476, 14.63], [-6.587, 5.342, 14.656], [-0.577, 5.319, 14.684], [-8.13, 1.097, 14.721], [-2.118, 1.049, 14.75], [-8.135, 3.947, 14.775], [-2.106, 3.899, 14.805], [-10.625, 2.518, 15.495], [-4.57, 2.445, 15.502], [-4.562, 5.296, 15.504], [-10.607, 5.364, 15.521], [-3.483, 1.041, 15.968], [-3.483, 3.88, 15.998], [-9.526, 1.094, 15.994], [-9.525, 3.932, 16.012], [-5.923, 2.484, 16.699], [-11.956, 2.489, 16.704], [-5.92, 5.319, 16.702], [-11.952, 5.331, 16.726], [-7.516, 1.071, 16.986], [-1.508, 1.064, 17.012], [-7.523, 3.909, 17.007], [-1.502, 3.903, 17.017], [-9.995, 2.504, 17.58], [-3.97, 2.469, 17.59], [-9.994, 5.344, 17.594], [-3.97, 5.31, 17.592], [-11.589, 1.082, 17.888], [-5.56, 1.062, 17.88], [-11.584, 3.913, 17.89], [-5.561, 3.897, 17.88], [-8.003, 2.491, 18.578], [-1.987, 2.484, 18.596], [-8.0, 5.332, 18.578], [-1.986, 5.324, 18.595], [-6.928, 1.072, 19.063], [-0.914, 1.068, 19.079], [-6.927, 3.907, 19.071], [-0.912, 3.903, 19.082], [-9.356, 2.489, 19.773], [-3.338, 2.483, 19.786], [-9.354, 5.327, 19.778], [-3.337, 5.323, 19.786], [-4.928, 1.066, 20.073], [-10.948, 1.069, 20.068], [-4.927, 3.905, 20.071], [-10.947, 3.907, 20.07], [-7.406, 2.492, 20.655], [-1.388, 2.487, 20.668], [-7.404, 5.33, 20.655], [-1.388, 5.326, 20.667], [-8.998, 1.072, 20.942], [-2.979, 1.068, 20.959], [-8.998, 3.91, 20.943], [-2.98, 3.906, 20.953], [-5.403, 2.486, 21.655], [-11.426, 2.488, 21.655], [-5.401, 5.324, 21.664], [-11.426, 5.326, 21.655], [-4.33, 1.064, 22.153], [-10.353, 1.068, 22.138], [-4.332, 3.905, 22.15], [-10.352, 3.906, 22.143], [-6.765, 2.486, 22.844], [-0.75, 2.483, 22.85], [-6.766, 5.322, 22.844], [-0.75, 5.323, 22.85], [-2.341, 1.064, 23.158], [-8.359, 1.066, 23.125], [-2.344, 3.901, 23.142], [-8.36, 3.904, 23.129], [-4.806, 2.488, 23.721], [-10.83, 2.483, 23.717], [-4.814, 5.323, 23.744], [-10.832, 5.331, 23.72]]}, "structure_relaxed_in_r2scan": {"lattice_angstrom": [[0.0, 5.676, 0.0], [-12.04, 0.0, 0.0], [-1.828, 1.926, 40.577]], "species": ["B", "B", "B", "B", "B", "B", "B", "B", "B", "B", "B", "B", "B", "B", "B", "B", "Ru", "Ru", "Ru", "Ru", "Ru", "Ru", "Ru", "Ru", "B", "B", "B", "Ge", "Ge", "Ru", "Ge", "Ge", "Ge", "Ge", "Ge", "Ge", "Ge", "Ge", "Ge", "Ge", "Ge", "Ge", "Ge", "Ge", "Ge", "Ge", "Ge", "Ge", "Ge", "Ge", "Ge", "Ge", "Ge", "Ge", "Ge", "Ge", "Ge", "Ge", "Ge", "Ge", "Ge", "Ge", "Ge", "Ge", "Ge", "Ge", "Ge", "Ge", "Ge", "Ge", "Ge", "Ge", "Ge", "Ge", "Ge", "Ge", "Ge", "Ge", "Ge", "Ge", "Ge", "Ge", "Ge", "Ge", "Ge", "Ge", "Ge", "Ge", "Ge", "Ge", "Ge", "Ge", "Ge", "Ge", "Ge", "Ge", "Ge", "Ge", "Ge", "Ge", "Ge", "Ge", "Ge", "Ge", "Ru", "Ge", "Ge", "Ge", "B", "B", "Ru", "Ru", "Ru", "Ru", "Ru", "Ru", "Ru", "Ru", "B", "B", "B", "B", "B", "B", "B", "B", "B", "B", "B", "B", "B", "B", "B", "B", "Ru", "Ru", "Ru", "Ru", "Ru", "Ru", "Ru", "Ru", "B", "B", "B", "B", "B", "B", "B", "B", "B", "B", "B", "B", "B", "B", "B", "B", "Ru", "Ru", "Ru", "Ru", "Ru", "Ru", "Ru", "Ru", "B", "B", "B", "B", "B", "B", "B", "B", "B", "B", "B", "B", "B", "B", "B", "B", "Ru", "Ru", "Ru", "Ru", "Ru", "Ru", "Ru", "Ru"], "cartesian_positions_angstrom": [[-10.579, 1.972, -16.605], [-4.549, 4.81, -16.588], [-4.54, 1.963, -16.562], [-10.562, 4.807, -16.544], [-6.992, 0.531, -15.916], [-6.987, 3.408, -15.903], [-0.968, 0.556, -15.872], [-0.962, 3.378, -15.86], [-5.906, 1.981, -15.42], [-11.901, 1.973, -15.383], [-5.902, 4.806, -15.408], [-11.901, 4.817, -15.353], [-2.335, 0.544, -14.603], [-8.357, 3.441, -14.631], [-8.355, 0.512, -14.616], [-2.355, 3.381, -14.582], [-3.881, 4.809, -14.531], [-9.831, 1.985, -14.584], [-3.901, 1.945, -14.443], [-9.911, 4.815, -14.437], [-6.334, 0.558, -13.866], [-6.357, 3.393, -13.835], [-0.338, 0.572, -13.798], [-0.351, 3.382, -13.766], [-7.917, 1.974, -13.706], [-1.951, 4.792, -13.53], [-1.965, 1.964, -13.508], [-8.03, 4.841, -12.626], [-10.728, 2.0, -12.344], [-2.8, 0.517, -12.202], [-4.986, 4.738, -12.218], [-5.038, 1.937, -12.145], [-10.865, 4.719, -12.111], [-1.38, 4.159, -11.396], [-1.807, 1.789, -10.327], [-8.018, 5.705, -10.195], [-4.101, 5.53, -10.061], [-10.027, 1.426, -10.024], [-5.984, 1.399, -9.942], [-12.053, 5.744, -9.87], [-8.038, 4.323, -8.101], [-2.034, 2.761, -8.057], [-10.033, 2.884, -8.032], [-3.982, 4.208, -8.007], [-6.045, 2.878, -8.01], [-0.045, 4.224, -7.957], [-2.007, 1.419, -6.02], [-10.033, 1.419, -6.02], [-6.02, 1.419, -6.02], [0.0, 0.0, -6.02], [-8.027, 0.0, -6.02], [-4.013, 0.0, -6.02], [0.0, 4.257, -4.013], [-8.027, 4.257, -4.013], [-4.013, 4.257, -4.013], [-10.033, 2.838, -4.013], [-6.02, 2.838, -4.013], [-2.007, 2.838, -4.013], [-10.033, 1.419, -2.007], [-6.02, 1.419, -2.007], [-2.007, 1.419, -2.007], [-8.027, 0.0, -2.007], [-4.013, 0.0, -2.007], [0.0, 0.0, -2.007], [-8.027, 4.257, 0.0], [-4.013, 4.257, 0.0], [0.0, 4.257, 0.0], [-6.02, 2.838, 0.0], [-2.007, 2.838, 0.0], [-10.033, 2.838, 0.0], [-6.02, 1.419, 2.007], [-2.007, 1.419, 2.007], [-10.033, 1.419, 2.007], [-4.013, 0.0, 2.007], [0.0, 0.0, 2.007], [-8.027, 0.0, 2.007], [-4.013, 4.257, 4.013], [0.0, 4.257, 4.013], [-8.027, 4.257, 4.013], [-2.007, 2.838, 4.013], [-10.033, 2.838, 4.013], [-6.02, 2.838, 4.013], [-2.007, 1.419, 6.02], [-10.033, 1.419, 6.02], [-6.02, 1.419, 6.02], [0.0, 0.0, 6.02], [-8.027, 0.0, 6.02], [-4.013, 0.0, 6.02], [-9.992, 2.883, 7.967], [-6.046, 2.895, 7.973], [-4.023, 4.267, 8.033], [-8.002, 4.316, 8.037], [-0.036, 4.231, 8.078], [-2.045, 2.805, 8.11], [-9.926, 1.186, 9.703], [-6.134, 1.497, 9.946], [-0.067, 0.102, 10.056], [-4.186, 5.704, 10.011], [-2.165, 1.468, 10.255], [-7.949, 5.437, 10.255], [-9.383, 2.507, 11.651], [-5.363, 5.038, 12.143], [-11.803, 2.574, 12.26], [-5.625, 2.374, 12.291], [-7.673, 4.052, 12.325], [-11.674, 5.328, 12.45], [-2.473, 2.371, 12.736], [-2.366, 5.222, 12.856], [-8.498, 5.38, 13.631], [-8.496, 2.492, 13.66], [-10.115, 1.112, 13.902], [-10.123, 3.946, 13.931], [-4.211, 1.0, 13.94], [-4.164, 3.82, 13.96], [-6.588, 2.525, 14.587], [-0.602, 2.459, 14.564], [-6.57, 5.31, 14.644], [-0.578, 5.295, 14.737], [-8.115, 1.074, 14.713], [-2.135, 1.018, 14.743], [-8.142, 3.925, 14.74], [-2.13, 3.883, 14.781], [-10.629, 2.501, 15.481], [-4.576, 2.429, 15.512], [-4.557, 5.28, 15.516], [-10.596, 5.349, 15.512], [-3.48, 1.025, 15.972], [-3.475, 3.853, 16.001], [-9.517, 1.075, 15.99], [-9.511, 3.921, 16.003], [-5.923, 2.468, 16.692], [-11.958, 2.474, 16.669], [-5.926, 5.296, 16.694], [-11.935, 5.314, 16.724], [-7.512, 1.052, 16.976], [-1.508, 1.049, 17.0], [-7.519, 3.888, 17.006], [-1.504, 3.887, 17.007], [-9.988, 2.488, 17.57], [-3.959, 2.446, 17.586], [-9.979, 5.328, 17.598], [-3.969, 5.288, 17.594], [-11.58, 1.068, 17.856], [-5.553, 1.042, 17.862], [-11.576, 3.893, 17.862], [-5.553, 3.877, 17.863], [-7.989, 2.474, 18.554], [-1.967, 2.469, 18.573], [-7.98, 5.315, 18.557], [-1.967, 5.308, 18.567], [-6.922, 1.058, 19.053], [-0.902, 1.057, 19.066], [-6.922, 3.891, 19.063], [-0.898, 3.889, 19.07], [-9.344, 2.48, 19.756], [-3.327, 2.472, 19.773], [-9.342, 5.315, 19.763], [-3.324, 5.314, 19.768], [-4.919, 1.056, 20.06], [-10.934, 1.061, 20.041], [-4.913, 3.896, 20.054], [-10.936, 3.898, 20.051], [-7.388, 2.476, 20.642], [-1.373, 2.473, 20.652], [-7.386, 5.314, 20.642], [-1.372, 5.314, 20.649], [-8.978, 1.059, 20.915], [-2.963, 1.054, 20.943], [-8.984, 3.896, 20.924], [-2.959, 3.896, 20.933], [-5.382, 2.476, 21.632], [-11.408, 2.477, 21.632], [-5.38, 5.311, 21.642], [-11.407, 5.32, 21.626], [-4.315, 1.053, 22.149], [-10.341, 1.062, 22.115], [-4.319, 3.894, 22.136], [-10.341, 3.897, 22.134], [-6.745, 2.479, 22.833], [-0.736, 2.469, 22.84], [-6.746, 5.31, 22.832], [-0.73, 5.322, 22.84], [-2.32, 1.052, 23.135], [-8.34, 1.052, 23.086], [-2.326, 3.896, 23.113], [-8.332, 3.893, 23.09], [-4.781, 2.481, 23.688], [-10.807, 2.468, 23.692], [-4.788, 5.308, 23.72], [-10.8, 5.329, 23.687]]}}], "notes_on_the_results": {"notes": ["at hole barriers under 0.02 eV the Fermi level is inside r²SCAN's own valence band, whose holes may hold the barrier up", "the search could add or remove atoms at the chemical potentials given, as if from a reservoir, and the interface energy includes what that gained; had the two crystals been their only source, with pure elements left over, the same cells would give 1.55 J/m², or less if those elements reacted in turn"]}, "run_times": ["structure search with the learned potential PET-MAD, 4 runs (116 to 192 atoms): 480 to 984 s each on 16 vCPUs (AMD EPYC).", "r²SCAN relaxation in our DFT code, 4 runs (116 to 192 atoms): 89 to 1,304 s each on 16 vCPUs (AMD EPYC, Intel Xeon).", "r²SCAN single point in our DFT code (128 atoms): 543 s on 16 vCPUs (AMD EPYC).", "r²SCAN single point in our DFT code (192 atoms): 339 s on 60 vCPUs (AMD EPYC).", "r²SCAN single point in our DFT code, 2 runs (116 to 190 atoms): 67 to 235 s each on 16 vCPUs (AMD EPYC)."]}